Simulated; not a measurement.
{"formula": "Li3Fe3O8", "space_group": "C2/m", "property": "magnetic ground state among collinear orders", "method": {"name": "r²SCAN+U (U = 2.5 eV on Fe)", "program": "dft", "known_error": "On oxides and halides with a U in our tests, it told rightly whether a magnet has a net moment or is an antiferromagnet in 158 of 184, missed measured ordered moments by 0.3 μB on average, and gave an order to 10 of 11 that really have none. Its competing phases and elements may have used any of our builds. Put on one zero, their energies agreed within 0.13 meV per atom in nine of ten, but about one magnetic run in fifty ended in another state."}, "notes": ["The moments are spins alone, and a site's is that within a sphere whose radius is about 0.4 of its atom's shortest bond.", "A label such as Fe1 counts that element's sites, in the structure's order.", "In our tests on oxides, the gap in r²SCAN with a U missed measured ones by 0.5 eV on average, and was about as often too wide as too narrow."], "caution": "Some of these results are doubtful; see the notes after them.", "values": {"magnetic_order": "ferromagnetic", "kind_of_order_is_decided_in_this_method": false, "net_moment_μB_per_formula_unit": 11.0, "magnetisation_T": 0.94, "site_moments_μB": {"Fe1": 2.72, "Fe2": 3.32, "O1": 0.23, "O2": 0.03}, "list_of_orders": [{"order": "parallel spins", "energy_meV_per_magnetic_atom": 0}, {"order": "spins opposed in none of the Fe1–Fe2 pairs at 2.87 Å, none of the Fe2–Fe2 pairs at 2.92 Å and half at 4.95 Å", "energy_meV_per_magnetic_atom": 0.8}, {"order": "spins opposed in half of the Fe1–Fe2 pairs at 2.87 Å, none of the Fe2–Fe2 pairs at 2.92 Å and all at 4.95 Å", "energy_meV_per_magnetic_atom": 17.4}, {"order": "spins opposed in all of the Fe1–Fe2 pairs at 2.87 Å, none of the Fe2–Fe2 pairs at 2.92 Å and half at 4.95 Å", "energy_meV_per_magnetic_atom": 26}]}, "structure": {"cell": {"a": 9.898, "b": 5.849, "c": 5.854, "beta": 126.13}, "sites": [["Li", "2a", 0, 0, 0], ["Li", "4i", 0.3776, 0, 0.1548], ["Fe", "2c", 0, 0, 0.5], ["Fe", "4f", 0.25, 0.25, 0.5], ["O", "4i", 0.2324, 0, 0.7386], ["O", "4i", 0.25, 0, 0.3039], ["O", "8j", 0.017, 0.2225, 0.2895]], "relaxed_in": "r²SCAN+U (U = 2.5 eV on Fe)", "starting_structure": "a calculated one from the Materials Project"}, "ground_state": {"method": "r²SCAN+U", "program": "dft", "energy_above_hull_meV_per_atom": 101}, "notes_on_the_results": {"notes": ["By their coarse meshes of k-points, the list's energies can be several meV off.", "The magnetic order is undecided, since the lowest states are too close to rank with confidence. One of them has opposed spins and no net moment, and the values are for another.", "This is the lowest state found from 16 collinear starts. The list's distances and energies, per Fe, are from rougher runs with fewer k-points, on the structure relaxed from parallel spins. With the full k-points, and relaxed only where that promised a gain, the best other state lies 0.8 meV per Fe higher. The gap depends on the order: in r²SCAN+U and on the same k-points, another state, with opposed spins and no net moment, has a gap that is 0.35 eV wider. The list leaves out further states, from +17.5 up.", "The electrons with a U may settle in several states, and this is the lowest that a search found in this cell."]}}